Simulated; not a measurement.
{"formula": "RbCuPuTeSe2", "space_group": "P2_1/m", "property": "relaxed structure and formation energy", "method": {"name": "r²SCAN+rVV10", "program": "dft", "known_error": "On compounds of Pa to Cm in our tests, with or without rVV10, it missed over 50 measured formation enthalpies by 0.07 to 0.08 eV per atom and 147 volumes by 2.2% on average."}, "notes": ["The values with spin–orbit coupling rest on a further run, with no atom moved and the spins started along c. All the others leave it out. With Pa to Cm we haven't tested the coupling's effect on the formation energy against measurement, and it can differ much between functionals and between programs.", "The hull is built from a list of measured and predicted phases of these elements, in the same method. Most of those were relaxed by a learned potential and then loosely by DFT, which in a few left the potential's cell as it was.", "In our tests the cohesive energies of 22 transition metals missed by 0.4 eV per atom on average, and a compound carries its elements' errors in proportion.", "In our tests the cohesive energies of Th to Cm missed by up to 1 eV per atom.", "The density takes Pu's mass number as 244.", "The states at the Fermi level are averaged over about 0.1 eV.", "A label such as Se1 counts that element's sites, in the structure's order.", "Our list of phases has no other structure of this formula, so none was compared.", "A partly filled 5f shell has several states in r²SCAN, and a calculation can end in one that is up to 0.1 eV per atom above the lowest, with another gap and another ranking of the magnetic orders. In our tests, r²SCAN's volumes for metals with moments on plutonium ran from 6% too small to 10% too large.", "The moments on plutonium are the spins alone, without the orbital moment, which opposes the spin and is usually as large or larger. The real moments on plutonium, and their order, may be quite different, and in many such metals they vanish. With five 5f electrons plutonium's real moment is about 1 μB at most, and with six it is zero, so a larger spin here doesn't mean a larger real moment.", "Plutonium has no stable isotope, so this crystal is radioactive.", "DFT can miss strong correlation in the 5f bands of plutonium, so the real states at the Fermi level may be quite different.", "r²SCAN+rVV10 can give a metal moments that are too large, or that the real one lacks, and can choose the wrong order."], "caution": "Some of these results are doubtful; see the notes after them.", "values": {"formation_energy_eV_per_atom": -1.227, "energy_above_hull_meV_per_atom": 9, "cohesive_energy_eV_per_atom": 3.99, "band_gap_eV": 0.0, "states_at_fermi_level_per_eV_per_atom": 0.44, "unenhanced_sommerfeld_coefficient_mJ_per_K2_per_mol_of_atoms": 1.05, "density_g_per_cm3": 6.22, "volume_Å3_per_atom": 30.2, "magnetic_order": "ferromagnetic", "kind_of_order_is_decided_in_this_method": false, "net_moment_μB_per_formula_unit": 4.31, "formation_energy_with_spin_orbit_eV_per_atom": -1.232, "band_gap_with_spin_orbit_eV": 0.0, "states_at_fermi_level_with_spin_orbit_per_eV_per_atom": 0.53, "dimensions_of_bonding": 3, "is_polar": false, "nearest_neighbours_Å": {"Cu–Se": 2.5, "Cu–Te": 2.61, "Pu–Se": 2.82, "Rb–Se": 3.43}, "neighbours": {"Rb": "5 Se (2 at 3.43, 2 at 3.45 and 1 at 3.59 Å) and 2 Te at 3.66 Å", "Cu": "1 Se at 2.50 Å, 3 Te (1 at 2.61 and 2 at 2.63 Å) and 2 Cu at 2.77 Å [CuSeTe₃ tetrahedron, angles 103 to 116°]", "Pu": "5 Se (2 at 2.82 and 3 at 2.87 Å) and 1 Te at 3.04 Å [PuSe₅Te octahedron, angles 86 to 95°]", "Te": "3 Cu (1 at 2.61 and 2 at 2.63 Å), 1 Pu at 3.04 Å and 2 Rb at 3.66 Å", "Se1": "1 Cu at 2.50 Å, 2 Pu at 2.82 Å and 3 Rb (2 at 3.45 and 1 at 3.59 Å)", "Se2": "3 Pu at 2.87 Å and 2 Rb at 3.43 Å"}, "shortest_distances_of_other_pairs_Å": {"Cu–Pu": 3.53}, "lowest_mixture_of_other_formulas": [{"formula": "RbPuSe2", "space_group": "R-3m", "share_of_atoms": 0.37, "formation_energy_eV_per_atom": -1.82, "structure_is_by_analogy": true}, {"formula": "Rb2Cu5Te5", "space_group": "Cmcm", "share_of_atoms": 0.222, "formation_energy_eV_per_atom": -0.434, "structure_is_by_analogy": true}, {"formula": "Pu2Se3", "space_group": "Pnma", "share_of_atoms": 0.185, "formation_energy_eV_per_atom": -1.929, "structure_is_from": "the Materials Project"}, {"formula": "RbCu2TeSe", "space_group": "I4mm", "share_of_atoms": 0.185, "formation_energy_eV_per_atom": -0.584, "structure_is_from": "OQMD"}, {"formula": "Te", "share_of_atoms": 0.037}], "energy_above_that_mixture_meV_per_atom": 9}, "structure": {"cell": {"a": 9.218, "b": 4.149, "c": 10.032, "beta": 109.2}, "sites": [["Rb", "2e", 0.1963, 0.25, 0.219], ["Cu", "2e", 0.0773, 0.25, 0.5852], ["Pu", "2e", 0.6741, 0.25, 0.1532], ["Te", "2e", 0.7788, 0.25, 0.4742], ["Se", "2e", 0.1175, 0.25, 0.8443], ["Se", "2e", 0.5423, 0.25, 0.8516]], "relaxed_in": "r²SCAN+rVV10", "before_relaxation": {"source": "a calculated one from the Open Quantum Materials Database", "space_group": "P2_1/m", "cell": {"a": 9.095, "b": 4.171, "c": 10.525, "beta": 111.02}, "sites": [["Rb", "2e", 0.227, 0.25, 0.2453], ["Cu", "2e", 0.0779, 0.25, 0.5941], ["Pu", "2e", 0.6826, 0.25, 0.1494], ["Te", "2e", 0.771, 0.25, 0.4574], ["Se", "2e", 0.1021, 0.25, 0.8377], ["Se", "2e", 0.5376, 0.25, 0.8617]]}}, "notes_on_the_results": {"notes": ["DFT reaches this structure both by itself and after a learned potential has taken the relaxation's first steps. No distortion of lower symmetry was looked for, except any that an order of spins or orbitals brings, so the crystal may be unstable against one.", "Through its 3 Te and 1 Se, Cu shares edges with 2 Cu and 2 Pu, and corners with 2 Cu (Cu–Te–Cu 104°) and 1 Pu. Through its 1 Te and 5 Se, Pu shares edges with 2 Cu and 4 Pu, and a corner with 1 Cu. That count leaves out Rb.", "The formation energy is relative to bcc Rb, fcc Cu, distorted δ-Pu (not its usual form, antiferromagnetic in r²SCAN+rVV10, unlike the real metal), trigonal Te and trigonal Se.", "The magnetic order is undecided, since an order that lay near or below parallel spins in rougher runs has no final run on this structure.", "A distortion to a lower symmetry strains the crystal by up to 0.8% and shifts atoms by up to 0.03 Å, which is averaged out in the structure that is given."]}, "run_times": {"relaxation_and_ground_state": ["The learned potential PET-OMat, first guess at the structure, which DFT may not use (12 atoms): 9 s on 4 vCPUs (Intel Xeon).", "r²SCAN+rVV10 single point, 2 runs (12 atoms, 24 k-points, spin-polarised): 95 s to 1.9 min each on 4 vCPUs (AMD EPYC).", "r²SCAN+rVV10 single point, 21 runs (spin-polarised): from 36 s (12 atoms, 144 k-points, light settings) to 42 min (48 atoms, 36 k-points, light settings) on 16 vCPUs, summing to 2.1 h.", "r²SCAN+rVV10 single point (48 atoms, 96 k-points, spin-polarised): 32 min on 32 vCPUs (AMD EPYC).", "r²SCAN+rVV10 relaxation, 4 runs (spin-polarised): from 2.3 min (12 atoms, 48 k-points, 7 steps) to 62 min (48 atoms, 36 k-points, 6 steps) on 16 vCPUs, summing to 73 min.", "r²SCAN+rVV10 relaxation (48 atoms, 96 k-points, spin-polarised, 7 steps): 95 min on 32 vCPUs (AMD EPYC).", "r²SCAN+rVV10 single point with band energies (12 atoms, 280 k-points, bands at 329 k-points, spin-polarised): 7.5 min on 16 vCPUs (Intel Xeon).", "r²SCAN+rVV10 single point with density of states (12 atoms, 63 k-points, 504-point k-mesh for the density of states, spin-polarised): 78 s on 16 vCPUs (AMD EPYC).", "r²SCAN+rVV10+SOC single point with density of states (12 atoms, 63 k-points, 504-point k-mesh for the density of states): 13 min on 16 vCPUs (AMD EPYC).", "Together these used 127 vCPU-hours."]}}